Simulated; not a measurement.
{"fragment": "SiCl2I2", "formula": "SiCl2I2", "face": "CoSi₂(110)", "about": "Part of a network of reactions for the thermal atomic layer deposition of CoSi2 on itself. The slab was cut from the crystal at rev-vdW-DF2's lattice (a = 5.349 Å), and is 7.6 Å thick, with its lowest 60% of atoms held and Co and Si outermost. In rev-vdW-DF2 its surface energy is 16% above that of the lowest face that was tried, (111), at chemical potentials midway between those of the film's equilibria with its two neighbouring solids. In rev-vdW-DF2's tests of this slab with Cl, CO and an adatom, a finer k-mesh than the energies' moved an energy of adsorption by up to 0.03 eV (1.8%), a wider cell (where the site was the same) by 0.02 eV (1.3%), and more held layers by 0.03 eV (1.8%), where the percentages are of those energies' mean size.", "method": "Plane-wave PAW DFT. rev-vdW-DF2 made the structures and vibrations, from starts that learned potentials proposed, and r²SCAN+rVV10, optB88-vdW and RPBE are single points on those structures. optB88-vdW is close kin to rev-vdW-DF2, so their agreement shows little, and RPBE has no dispersion, so it binds large fragments too weakly. A star marks what is adsorbed. Each fragment is alone in its cell on a clean face, where a film that grows is crowded and rough. Energies are electronic, with no zero-point energy unless they say so. The slab is Co30Si60, with its lowest 54 atoms held, in a cell of 1.21 nm² by 27.5 Å, with a dipole correction. Its k-mesh is 2×2 shifted for structures and 3×3 shifted for energies, which are extrapolated from a Gaussian smearing of 0.2 eV. Each energy had a search for lower electronic states. rev-vdW-DF2's also tested for a magnet, and the other methods have spin only where it found one. Free molecules and solids were relaxed in rev-vdW-DF2 too, in cells and meshes of their own, and each method has one cutoff for them and the slab. Atoms count as bonded within 1.22 times the sum of their covalent radii plus 0.1 Å, and hollows of different stacking aren't told apart. Wavenumbers are with the slab held still, so by the reduced mass the stretch of a bond to one of its atoms is too low, by up to about half where that atom is much the lighter.", "search": "The learned potential PET-MAD relaxed 112 starts, which were made by bringing the free molecule down onto the face, so a form that lies behind a barrier isn't among them. It then tried 96 changes to the lowest. Another learned potential relaxed 144 more starts. DFT relaxed 5 of the proposed structures.", "known_errors": ["Against 9 binding energies of H, O and small molecules on Ru, Rh and Ir, derived from measurements, the mean absolute error was 0.33 eV (29% of the mean size) in rev-vdW-DF2, 0.49 (43%) in r²SCAN+rVV10, 0.33 (29%) in optB88-vdW and 0.29 (25%) in RPBE. In rev-vdW-DF2, all of them were too strong. RPBE's error is mostly that of NH₃ and two alkanes, which it binds too weakly or not at all. In rev-vdW-DF2, 7 differences between them of over 0.2 eV (0.61 on average) were 25% off, and 100% had the right sign. So rev-vdW-DF2 missed our pass mark (0.2 eV and 25%, with differences under 50% off and 85% right in sign). Trends between faces are barely tested. No measured case had a halogen, a precursor or a large ligand, or was on Mo or a compound.", "A random 75 early fragments were searched again, about three times as hard and from another seed. In rev-vdW-DF2 that found a state over 0.1 eV lower (3% of a mean formation energy) in 6 of them, by at most 0.8 eV. The larger ones among them had had about 50 to 65 starts on PET-MAD, where later ones have 112."], "adsorption_energy_eV": {"reaction": "SiCl2I2(g) → SiCl2I2*", "rev-vdW-DF2": -1.0, "r²SCAN+rVV10": -1.07, "optB88-vdW": -1.07, "RPBE": 0.08, "range": "1.15 eV, 143% of their mean size (0.07 eV without RPBE)", "signs": "differ, but only by RPBE's"}, "formation_energy_eV": {"reaction": "2 HCl(g) + SiH4(g) + 2 HI(g) → SiCl2I2* + 4 H2(g)", "rev-vdW-DF2": -3.86, "r²SCAN+rVV10": -4.05, "optB88-vdW": -4.02, "RPBE": -2.42, "range": "1.63 eV, 45% of their mean size (0.19 eV without RPBE)", "signs": "agree"}, "desorption": {"about": "Whole, by detailed balance with an ideal gas, assuming that every collision sticks with no barrier, on 15 sites a nm². It may react sooner. The adsorbate's atoms vibrate harmonically on a rigid slab, with imaginary modes and those under 50 cm⁻¹ raised to that, which understates the entropy of what is loosely bound.", "°C": [200, 300, 400], "rev-vdW-DF2_zero_point_change_on_adsorbing_eV": 0.01, "free_energy_of_adsorption_at_10_Pa_eV": {"rev-vdW-DF2": [0.35, 0.61, 0.87], "r²SCAN+rVV10": [0.28, 0.54, 0.8], "optB88-vdW": [0.27, 0.53, 0.8]}, "log10_rate_constant_per_s": {"rev-vdW-DF2": [7.3, 9.0, 10.1], "r²SCAN+rVV10": [6.6, 8.3, 9.6], "optB88-vdW": [6.5, 8.3, 9.5], "range": [0.8, 0.7, 0.6]}, "unbound_at_this_structure_or_too_weakly_bound_for_a_rate_in": ["RPBE"]}, "in_rev-vdW-DF2": {"bonded": "I to 1 Co (×2)", "bonds_to_the_slab_Å": {"I4–Co(s)": [2.68], "I5–Co(s)": [2.68]}, "own_bonds_Å": {"Cl1–Si2": 2.04, "Si2–Cl3": 2.05, "Si2–I4": 2.5, "Si2–I5": 2.5}, "bader_charge_e": 0.09, "bader_charges_e": {"Cl1": -0.72, "Si2": 2.06, "Cl3": -0.71, "I4": -0.27, "I5": -0.27}, "work_function_eV": {"clean": 5.09, "with_it": 4.52}, "d_band_centre_of_the_bonded_atoms_when_clean_eV": -1.17, "largest_move_of_a_slab_atom_Å": 0.14, "wavenumbers_cm-1": "20 23 35 38 61 62 85 100 115 129 134 224 354 508 565", "poses_and_their_eV_above_it_on_the_structures_mesh": [["I to 1 Co (×2)", 0.0], ["I to 1 Co", 0.17]], "structure_Å": "Cl1 0.00 0.00 3.64; Si2 -1.92 -0.68 3.85; Cl3 -2.39 -0.84 5.84; I4 -3.53 0.91 2.78; I5 -2.18 -2.93 2.78; Co(s) -3.14 0.84 0.13; Co(s) -1.92 -2.63 0.12"}, "run_times": ["a search for a fragment's poses with the learned potential PET-MAD (95 atoms): 625 s on 16 vCPUs (AMD EPYC).", "relaxations with a learned potential, and not DFT (95 atoms): 13 s on one shared H100.", "rev-vdW-DF2 relaxation of a slab, 6 runs (90 to 95 atoms): 25 to 310 s each on 16 vCPUs (AMD EPYC, Intel Xeon).", "rev-vdW-DF2 single point on a slab, with a search for lower electronic states, 3 runs (90 to 95 atoms): 54 to 509 s each on 16 vCPUs (AMD EPYC, Intel Xeon).", "r²SCAN+rVV10 single point on a slab, with a search for lower electronic states, 2 runs (90 to 95 atoms): 262 to 328 s each on 16 vCPUs (Intel Xeon).", "optB88-vdW single point on a slab, with a search for lower electronic states, 2 runs (90 to 95 atoms): 50 to 86 s each on 16 vCPUs (AMD EPYC).", "RPBE single point on a slab, with a search for lower electronic states, 2 runs (90 to 95 atoms): 65 to 132 s each on 16 vCPUs (AMD EPYC, Intel Xeon).", "rev-vdW-DF2 force constants of an adsorbate by finite differences in the DFT code (95 atoms): 618 s on 16 vCPUs (Intel Xeon)."]}